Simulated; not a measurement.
{"formula": "Nb2N3", "space_group": "Pnma", "property": "optical response and colour of a metal", "method": {"name": "r²SCAN", "program": "dft", "known_error": "In our tests on 21 metals, its reflectance near 633 nm missed the measured one by 4 percentage points in the median, but by 19 to 28 in copper, TiN and AuAl₂, and in an earlier test by 38 in VN."}, "notes": ["The spectrum is that of independent particles, without local fields or spin–orbit coupling. The free electrons' damping isn't calculated, but taken as 0.1 eV. The transitions between bands are smeared by 0.1 eV, and their lifetimes, which would smooth peaks and dips, are left out.", "A reflectance is a flat surface's at normal incidence, and the colour is that of its mirror reflection in daylight. They and ε are means over polarisations. The film is free-standing and has that mean ε, and the sunlight is AM1.5G. The sphere is far smaller than the wavelength, and a value for a range is a mean over photon energy.", "The lowest plasmon is taken as the first energy at which ε₁ rises through zero with an ε₂ under 2, or under 5 if that zero is sharp. The strongest peak of energy loss can lie far higher. Over 8 eV ε₁ often grazes zero, so the plasmon can be many eV wide, and another zero could have counted. Its energy hasn't been tested against measurement."], "structure": {"cell": {"a": 8.23, "b": 2.989, "c": 8.126}, "sites": [["Nb", "4c", 0.0215, 0.25, 0.1867], ["Nb", "4c", 0.1938, 0.25, 0.5045], ["N", "4c", 0.1213, 0.25, 0.9526], ["N", "4c", 0.2788, 0.25, 0.2013], ["N", "4c", 0.4537, 0.25, 0.8735]], "relaxed_in": "r²SCAN", "starting_structure": "a calculated one from the Open Quantum Materials Database"}, "values": {"unscreened_plasma_energy_of_free_electrons_eV": 2.62, "least_unscreened_plasma_energy_over_polarisations_eV": 1.67, "polarisation_of_plasmon_and_onset": "along b", "lowest_plasmon_eV": 13.81, "interband_onset_eV": null, "reflectance_percent": {"450 nm": 40, "550 nm": 39, "633 nm": 38, "650 nm": 38}, "permittivity_at_633_nm": {"ε1": 14, "ε2": 8.5}, "interband_ε2": {"0.5 eV": 7.9, "0.75 eV": 5.6, "1 eV": 3.6, "1.25 eV": 10, "1.5 eV": 8.5, "2 eV": 8.6, "3 eV": 12, "5 eV": 13}, "colour_CIELAB": {"L*": 69, "a*": 0, "b*": -1, "C*": 1}, "sunlight_absorbed_by_an_opaque_piece_percent": 61, "daylight_through_a_10_nm_film_percent": 35, "width_of_hyperbolic_range_eV": 0.0, "absorption_of_a_small_sphere_in_water_um2_per_um3": {"400 to 700 nm": 7.3, "700 to 1350 nm": 3.3}, "mean_interband_ε2_from_800_to_2500_nm": 6.9}, "ground_state": {"method": "r²SCAN", "program": "dft", "energy_above_hull_meV_per_atom": 13, "magnetic_order": "none"}, "notes_on_the_results": {"notes": ["The free electrons' plasma energy is 2.62 eV (2.3 along a, 3.5 along b and 1.7 along c). The plasmon is given for light polarised along b, where the crystal conducts best. That polarisation's ε₁ first rises through zero at 0.76 eV, but with an ε₂ of 6.1 that is too damped to count as a plasmon. The lowest zero that is sharp, or has little loss, is the plasmon at 13.81 eV.", "Up to 8 eV, the mean ε₂ of the transitions between bands has local peaks of 10 at 1.4 eV, 12 at 3.1 eV and 15 at 6.6 eV. For light polarised along b, the ε₂ of the transitions between bands is already over 1 at 0.3 eV, the lowest energy that is looked at, so no onset is given. A clear window, in which it stays under 1 just above the plasmon, is looked for only where the plasmon lies under 5 eV.", "Between 0.5 and 5 eV, a small sphere of it in water absorbs with its most prominent peak at 0.71 eV, where its cross-section for each volume is 6.6 μm² per μm³ and ε is −3.2 + 6.7i for the polarisation that absorbs most. By 5 eV that cross-section has risen further, to 23. The sphere's plasmon needs ε₁ near −3.5 and a small ε₂.", "From 6.78 eV to 7.10 eV, ε₁ is negative for one polarisation and positive for another, and that is the widest of several such stretches. But to count as hyperbolic it has to be larger in size than ε₂ in both, and no such range is 0.05 eV wide. Within that stretch it comes nearest at 6.86 eV, where ε is −0.96 + 17i along a, −0.80 + 13i along b and 0.67 + 13i along c."]}, "run_times": {"this_property": ["r²SCAN single point with independent-particle optics (20 atoms, 288 k-points, 108 empty bands): 36 min on 16 vCPUs (AMD EPYC)."]}}